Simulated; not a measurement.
{"formula": "TlBiSeCl2", "space_group": "Cmcm", "property": "spin–orbit splittings at the band edges", "method": {"name": "r²SCAN with spin–orbit coupling", "program": "dft", "known_error": "In our tests on 11 semiconductors with no atom heavier than tellurium, r²SCAN's split-off energies were typically 5% under the measured ones (in Carrier and Wei, arXiv:cond-mat/0403409), while its gaps are usually too narrow, and its spin splittings have had only one test against measurement (Sakano et al., arXiv:1205.3005)."}, "notes": ["The bands, and so the gap, were made self-consistent with spin–orbit coupling, with no atom moved.", "The remaining notes are on the crystal's structure and ground state.", "Without spin–orbit coupling, the gap in r²SCAN+rVV10 of a compound of Pb, Bi or Po can be far wider than the real one, as it is in PbTe and Bi₂Te₃.", "With spin–orbit coupling a gap in r²SCAN+rVV10 is usually too narrow, so it needn't be nearer the real one than the gap without."], "values": {"r²SCAN_gap_without_the_coupling_eV": 0.85, "r²SCAN_gap_with_the_coupling_eV": 0.0}, "structure": {"cell": {"a": 4.126, "b": 17.862, "c": 8.267}, "sites": [["Tl", "4c", 0, 0.2934, 0.25], ["Bi", "4a", 0, 0, 0], ["Se", "4c", 0, 0.489, 0.25], ["Cl", "8f", 0, 0.1507, 0.0153]], "relaxed_in": "r²SCAN+rVV10", "starting_structure": "a calculated one from the Alexandria database"}, "ground_state": {"method": "r²SCAN+rVV10", "program": "dft", "energy_above_hull_meV_per_atom": 75, "magnetic_order": "none"}, "notes_on_the_results": {"notes": ["With the coupling any gap is under 0.05 eV in this functional, so there are no band edges to tell of."]}, "run_times": {"this_property": ["r²SCAN single point, 2 runs (10 atoms): 13 s (40 k-points) and 22 s (160 k-points) on 4 vCPUs (Intel Xeon).", "r²SCAN single point with band energies (10 atoms, 80 k-points, bands at 100 k-points): 12 s on 16 vCPUs (Intel Xeon).", "r²SCAN single point with band energies, 2 runs (10 atoms, 80 k-points): 27 s (bands at 30 k-points) and 28 s (bands at 34 k-points) on 4 vCPUs (Intel Xeon).", "r²SCAN+SOC single point with band energies (10 atoms, 60 k-points, with a search for the band edges over many further k-points): 18 s on 16 vCPUs (Intel Xeon).", "Together these used 14 vCPU-minutes."]}}